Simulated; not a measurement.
{"defect": "a dangling bond on Ga, backed by three N", "passivant": "OH", "place": "0.6 Å into the GaN from interface 1, the Ga face, (0001), of GaN under SiO₂", "stack": "SiO₂ on the polar faces of GaN", "series": ["one dangling bond's passivants (at H156, a dangling bond on Ga, backed by three N) in a stack of SiO₂ on the polar faces of GaN, by the passivant", "OH on the dangling bonds in a stack of SiO₂ on the polar faces of GaN"], "model": "The clean cell has 266 atoms and is 11.5 × 11.5 Å in the plane. It repeats 12 Å of GaN and 13 Å of amorphous SiO₂, with no vacuum. In the plane the GaN has r²SCAN's lattice constant (a = 3.184 Å). The film is one small, fully bonded network of about 2.3 g/cm³, which stands in for the glass. Interface 1 has 12 Ga–O bonds to the film. Interface 2 has seven N–Si and four N–Ga bonds to the film, with four Ga atoms in the film beside it. Both faces' bonding was chosen by counting electrons, to fill every bond and to offset the crystal's polarisation. The cell has one threefold Ga atom and three threefold O atoms. The cell is one of 48 networks that were annealed by switching bonds under a model of springs, with six H atoms on chosen sorts of site. The learned potential PET-MAD relaxed the lowest, and r²SCAN chose among eight for a low energy, a clean gap, a small field in the channel and a usual density. The cell was aged until 47 anneals and pushes with PET-MAD proposed nothing that r²SCAN put 0.01 eV lower. r²SCAN then relaxed its atoms and its period. A real interface has many local structures, and this is only one.", "method": "Plane-wave PAW DFT in our DFT code, with waves that fade out about a cutoff of 510 eV and end at 561, the one k-point (¼, ¼, ¼) and 0.01 eV of Gaussian smearing. The meta-GGA r²SCAN and the screened hybrid HSE06 each relaxed all the atoms, at a fixed lattice. The learned potential PET-MAD, which knows no charge, relaxed 12 starts of the bare defect and 56 with the passivant, and proposed their forms. Rough neutral single points, and then the relaxed states' orbitals, suggested which charges could be stable with the Fermi level between about -1.0 and 4.8 eV on HSE06's scale below. No charge past ±4 was tried, nor past ±2 in a cell that differs from the clean one only by an O atom or an added H. r²SCAN relaxed the likeliest forms, and any that were built by rule, with the charge +1, 0 or −1 when bare and +2, +1, 0 or −1 with the passivant. In each charge that the passivated one held, it also relaxed any new form among the lowest two that another learned potential found from those forms and 32 or more distortions. For the passivated defect that search had two rounds, whose starts and forms are counted together, repeats included. The second had more and other distortions, and handed up to twice as many forms to r²SCAN. HSE06 relaxed the lowest of them, and further starts. Each charge's lowest state was then solved again with a free spin and a search for lower electronic states. A charge counts only if it stays at the defect, and its periodic images are removed by this study's own solution of Komsa and Pasquarello's model for layered dielectrics. The single points are only of the charges that HSE06 holds. So small a cell can't show a shallow level. A layer's band edges are calculated apart, in the same functional on a k-mesh, and lined up by the potential at its inner atoms. They are the bulk material's, and lack a thin layer's confinement, though a monolayer's are those of the lone sheet. A crystal's have r²SCAN's shift from spin–orbit coupling, which nothing else has, and a glass's lie in the tails of its bands. No energy has vibrations or temperature.", "known_errors": "Against 10 measured activation energies of H₂'s reaction with dangling bonds and of the H's loss, with zero-point terms, HSE06 was 0.35 eV off on average (16% of their size). That missed our marks, but beat predicting no change between like cases. The others' mean misses were: HISS 0.36 eV (17%), r²SCAN 0.39 eV (18%). At the Si and Ge of a channel, its barriers counted from H₂ in the gas were on average 0.33 eV too low (21%), and its energies to free an H atom 0.48 eV too high (18%). Some of the measured barriers count from H₂ dissolved in the oxide, which could move that first error by 0.1 eV (6%) either way. Those are all in Si, SiGe, SiC or SiO₂, and no other material's, passivant's or step's energy was checked. r²SCAN's anharmonic X–H stretches were on average 2.6% from 12 measured ones, some of them on free surfaces. That failed our check, as it did no better between like cases than predicting no change. Against 10 measured levels of dangling bonds at Si and SiC under SiO₂, HSE06 was 0.58 eV off on average (28% of the gap). That failed our check, as it did no better between like cases than predicting no change. On Si its +1/0 levels were on average 0.31 eV too low (28%), and its 0/−1 levels 0.13 eV too high (12%). On SiC those of a C adatom over a second-layer C, which may not be the measured centre, were 2.01 eV too high (62%). On the hollow site, which was tried afterwards, its +1/0 level was 0.43 eV too low (13%), and its 0/−1 level 0.92 eV too high (28%). Against 46 measured levels of main-group defects in bulk crystals, placed in the middle of such stacks' channels, HSE06 gave a value for 43, and was 0.13 eV off on average (7% of the gap). That missed our marks, but beat predicting no change between like cases. Against 24 measured levels of transition metals placed likewise, HSE06 was 0.18 eV off on average (13% of the gap). That passed our check. Against 9 measured levels in insulators, which are less surely assigned, HSE06 gave a value for 7, and was 0.54 eV off on average (8% of the insulator's calculated gap), mostly too low. That missed our marks, but beat predicting no change between like cases. Against 36 measured valence offsets at insulators, HSE06 was 0.73 eV off on average (36% of their size), mostly too low. That missed our marks, but beat predicting no change between like cases. HSE06's isotropic hyperfine couplings were a median of 22% from 9 measured ones. That missed our marks, but beat predicting no change between like cases. This stack's HSE06 barrier for holes from GaN into amorphous SiO₂, at its (0001) face, is 1.16 eV (53%) under the median of 4 laboratories' measurements, which span 1.4 eV. This stack's HSE06 barrier for holes from GaN into amorphous SiO₂, at its (000-1) face, is 1.60 eV (60%) under the median of 2 laboratories' measurements, which span 1.1 eV. This stack's HSE06 barrier for electrons from GaN into amorphous SiO₂, at its (0001) face, is 0.31 eV (11%) over one laboratory's measurement. This stack's HSE06 barrier for electrons from GaN into amorphous SiO₂, at its (000-1) face, is 1.10 eV (52%) over one laboratory's measurement. A 4×4 k-mesh moved r²SCAN's formation energies of seven defects by up to 0.03 eV (about 1%) in a stack on Si that is 12 Å wide, and a Si vacancy's by 0.18 eV (about 5%) in one of 11 Å. The search for forms had one round unless the method says two, and it can miss a lower one, above all in a glass. After one round, a harder search put some charge over 0.1 eV lower in r²SCAN in 18 of 70 random defects, by 0.55 eV on average (19% of those formation energies) and up to 1.3. After two, a third round did so in 8 of 50 others, by 0.47 eV on average (23% of those formation energies) and up to 1.0. A state with fewer than two unpaired electrons had our DFT code's light search for lower electronic states, and its standard one lowered none of 180 such states. In 139 defects, VASP's r²SCAN levels on the same structures differed by 0.02 eV on average (0.8% of the first layer's HSE06 gap). In 73 cases drawn at random, a wider search from another seed found a passivated form over 0.1 eV lower in r²SCAN for 21, by up to 3.44 eV (74% of its binding energy). In 69 cases, VASP's r²SCAN binding energy on the same structures differed by 0.03 eV on average (0.5%).", "notes": ["The stack was built round an H atom at this site, so a larger passivant may have less room than one that was there as the insulator grew.", "In each charge the search preferred forms in which the passivant stays as a cap on that atom. One with other bonds can be lower.", "In HSE06 the passivant isn't only a cap, as it also bonds to other atoms: in charge +2, N122; in charge +1, Ga136; in charge 0, Ga136 and Ga137. Such a charge's energies aren't those of one bond.", "At a level outside the gap of GaN, one of the two charges would in time give its carrier to those bands. It stays at the defect here, since this thin cell's gap is wider or its own atoms hold it.", "With the passivant: The defect may have further levels in its own layer's wider gap, since a charge whose orbital lies in the bands of GaN can't be kept on it here.", "With the passivant: In charge +2 it lies 0.4 Å into the amorphous SiO₂ from interface 1, the Ga face, (0001), of GaN under SiO₂."], "conventions": "Edges, levels and orbitals count from each functional's own valence edge of GaN, where that layer comes nearest to the bare defect. A built-in field makes that edge vary with depth, which moves any energy that changes the charge. A binding energy is what it takes to remove the passivant, and a reaction energy is negative where passivation gives energy off. An energy at an edge or at mid-gap has the Fermi level there in GaN, and each defect in its lowest held charge. Atoms keep their numbers in the clean stack, added ones follow those, and z runs across the layers. Each near atom is at its periodic image nearest the defect, so a bond may cross the cell's edge. An IAO charge is an atom's charge in our DFT code's intrinsic atomic orbitals.", "band_edges_eV": {"HSE06": {"GaN": {"valence": 0.0, "conduction": 3.21}, "amorphous SiO₂": {"valence": -1.03, "conduction": 6.44}}, "HISS": {"GaN": {"valence": 0.0, "conduction": 4.06}, "amorphous SiO₂": {"valence": -1.33, "conduction": 7.21}}, "TASK": {"GaN": {"valence": 0.0, "conduction": 3.11}, "amorphous SiO₂": {"valence": -0.92, "conduction": 7.58}}, "r²SCAN": {"GaN": {"valence": 0.0, "conduction": 2.36}, "amorphous SiO₂": {"valence": -0.76, "conduction": 5.6}}, "G₀W₀ from HSE06, in the bulk crystal, on HSE06's scale, with no like correction to the defect's levels": {"known_error": "G₀W₀'s edges aren't shown to be better than the hybrids'. It has no vertex terms or vibrations, its gap of Si is 1.41 eV, or 26% over the 1.12 measured at room temperature, and a start from r²SCAN made seven crystals' gaps 6 to 15% narrower.", "GaN": {"valence": -0.8, "conduction": 3.11}}}, "binding_energy_eV": {"against a free OH radical": {"with both in charge +1": {"HSE06": 1.57, "HISS": 1.68, "r²SCAN": 1.94}, "with both in charge 0": {"HSE06": 4.52, "HISS": 4.6, "r²SCAN": 4.66}, "at the valence edge": {"HSE06": 1.59, "HISS": 1.9, "r²SCAN": 2.43}, "at mid-gap": {"HSE06": 3.19, "HISS": 3.22, "r²SCAN": 3.61}, "at the conduction edge": {"HSE06": 4.52, "HISS": 4.6, "r²SCAN": 4.66}}}, "reaction_energy_at_mid-gap_eV": {"exchanging atoms with O₂ molecules and H₂ molecules": {"HSE06": -2.8, "HISS": -2.99, "r²SCAN": -3.16}, "from H₂O, giving off 1/2 H₂": {"HSE06": -0.19, "HISS": -0.23, "r²SCAN": -0.68}}, "effect on the gap of GaN": {"bare, it has a deep level in the gap; with the passivant, it is neutral across the gap": ["HSE06", "TASK", "r²SCAN"], "bare, it has a deep level in the gap; with the passivant, it has a deep level in the gap": ["HISS"]}, "lowest_held_charges_as_the_Fermi_level_rises_through_that_gap": {"bare": {"HSE06": ["+1", "0"], "HISS": ["+1", "0"], "TASK": ["+1", "0"], "r²SCAN": ["+1", "0"]}, "passivated": {"HSE06": ["0"], "HISS": ["+2", "+1", "0"], "TASK": ["0"], "r²SCAN": ["0"]}}, "charge_transition_levels_eV": {"bare": {"+1/0": {"HSE06": 2.93, "HISS": 3.41, "TASK": 2.37, "r²SCAN": 2.23}, "0/−1": {"HSE06": 3.57, "HISS": 4.19, "TASK": 3.29, "r²SCAN": 2.9}}, "passivated": {"+2/+1, which are never the lowest together in HSE06": {"HSE06": 0.0, "HISS": 0.22, "TASK": -0.94, "r²SCAN": -0.79}, "+2/0": {"HSE06": -0.01, "HISS": 0.35, "TASK": -0.78, "r²SCAN": -0.64}, "+1/0, which are never the lowest together in HSE06": {"HSE06": -0.02, "HISS": 0.49, "TASK": -0.61, "r²SCAN": -0.49}}}, "agreement_of_the_functionals": {"spread_of_the_binding_energy_at_mid-gap": "0.42 eV, or 13% of HSE06's binding energy", "all_give_the_reaction_with_the_elements_one_sign": true}, "bare_at_mid-gap_in_HSE06": [{"charge": "+1", "net_spin_moment_mu_B": 0, "atoms": [{"atom": "Ga138", "bonds_angstrom": {"N124": 1.868, "N125": 1.871, "N122": 1.89}, "bond_angles_degrees": [114.3, 116.5, 123.2], "iao_charge": 0.96, "iao_charge_in_the_clean_stack": 0.66}], "largest_move_of_a_host_atom_angstrom": {"within 5 Å": 0.4, "beyond": 0.11}, "included_correction_for_periodic_images_eV": 0.11}], "passivated_in_HSE06": [{"charge": "+2", "net_spin_moment_mu_B": 0, "atoms": [{"atom": "O267", "bonds_angstrom": {"H268": 1.015, "N122": 1.483, "Ga138": 1.965}, "bond_angles_degrees": [72.5, 113.3, 157.2], "iao_charge": -0.42}, {"atom": "H268", "bonds_angstrom": {"O267": 1.015}, "iao_charge": 0.4}, {"atom": "Ga138", "bonds_angstrom": {"N124": 1.856, "N125": 1.858, "O267": 1.965, "N122": 2.075}, "bond_angles_degrees": [43.0, 112.7, 115.4, 117.7, 123.9, 124.3], "iao_charge": 0.99, "iao_charge_in_the_clean_stack": 0.66}, {"atom": "Ga107", "bonds_angstrom": {"N103": 1.865, "N91": 1.867, "N93": 1.874}, "bond_angles_degrees": [118.6, 118.8, 120.8], "iao_charge": 0.9, "iao_charge_in_the_clean_stack": 0.86}, {"atom": "N122", "bonds_angstrom": {"O267": 1.483, "Ga148": 1.996, "Ga136": 1.998, "Ga138": 2.075}, "bond_angles_degrees": [64.6, 104.1, 109.7, 116.6, 120.0, 125.6], "iao_charge": -0.49, "iao_charge_in_the_clean_stack": -0.83}], "new_bonds_angstrom": {"N122–O267": 1.48, "Ga138–O267": 1.97, "O267–H268": 1.01}, "broken_bonds_angstrom": {"Ga107–N122": 3.36}, "largest_move_of_a_host_atom_angstrom": {"within 5 Å": 0.77, "beyond": 0.11}, "included_correction_for_periodic_images_eV": 0.4}, {"charge": "+1", "net_spin_moment_mu_B": 1, "atoms": [{"atom": "O267", "bonds_angstrom": {"H268": 0.974, "Ga136": 1.898, "Ga138": 2.198}, "bond_angles_degrees": [113.9, 117.8, 124.8], "iao_charge": -0.71}, {"atom": "H268", "bonds_angstrom": {"O267": 0.974}, "iao_charge": 0.4}, {"atom": "Ga138", "bonds_angstrom": {"N124": 1.884, "N122": 1.886, "N125": 1.925, "O267": 2.198}, "bond_angles_degrees": [75.2, 98.9, 103.8, 108.7, 120.2, 147.6], "iao_charge": 0.99, "iao_charge_in_the_clean_stack": 0.66}, {"atom": "N122", "bonds_angstrom": {"Ga138": 1.886, "Ga148": 1.907, "Ga107": 1.954}, "bond_angles_degrees": [109.4, 117.5, 121.7], "iao_charge": -0.6, "iao_charge_in_the_clean_stack": -0.83}, {"atom": "Ga136", "bonds_angstrom": {"O267": 1.898, "N121": 1.929, "N129": 1.945, "O153": 1.969}, "bond_angles_degrees": [82.4, 95.3, 111.8, 112.8, 115.1, 139.5], "iao_charge": 1.02, "iao_charge_in_the_clean_stack": 0.96}], "new_bonds_angstrom": {"Ga136–O267": 1.9, "Ga138–O267": 2.2, "O267–H268": 0.97}, "broken_bonds_angstrom": {"N122–Ga136": 2.82}, "largest_move_of_a_host_atom_angstrom": {"within 5 Å": 0.49, "beyond": 0.13}, "hirshfeld_spins": {"N122": 0.7}, "hyperfine_couplings_MHz": [{"atom": "Ga148", "isotope": "Ga-69", "isotropic": -142.8, "principal_values": [-148.6, -143.0, -136.9]}, {"atom": "Ga138", "isotope": "Ga-69", "isotropic": -118.4, "principal_values": [-121.5, -118.2, -115.5]}, {"atom": "N122", "isotope": "N-14", "isotropic": 31.0, "principal_values": [-7.0, -6.6, 106.5]}, {"atom": "Ga107", "isotope": "Ga-69", "isotropic": -90.1, "principal_values": [-95.1, -92.6, -82.6]}], "localised_orbitals": [{"eV": 1.33, "spin": "down", "filling": 0.0, "share_on_the_near_atoms": 0.8, "largest_shares": {"N122": 0.63}}, {"eV": 4.12, "spin": "up", "filling": 0.0, "share_on_the_near_atoms": 0.51, "largest_shares": {"Ga138": 0.2, "N125": 0.06, "O267": 0.04, "N124": 0.04}}, {"eV": 4.16, "spin": "down", "filling": 0.0, "share_on_the_near_atoms": 0.51, "largest_shares": {"Ga138": 0.2, "N125": 0.06, "O267": 0.04, "N124": 0.03}}], "included_correction_for_periodic_images_eV": 0.13}, {"charge": "0", "net_spin_moment_mu_B": 0, "atoms": [{"atom": "O267", "bonds_angstrom": {"H268": 0.971, "Ga138": 2.134, "Ga137": 2.141, "Ga136": 2.156}, "bond_angles_degrees": [86.7, 92.1, 92.8, 117.5, 122.1, 133.3], "iao_charge": -0.7}, {"atom": "H268", "bonds_angstrom": {"O267": 0.971}, "iao_charge": 0.4}, {"atom": "Ga138", "bonds_angstrom": {"N124": 1.899, "N122": 1.908, "N125": 1.952, "O267": 2.134}, "bond_angles_degrees": [80.0, 85.7, 106.4, 113.5, 118.4, 152.3], "iao_charge": 0.96, "iao_charge_in_the_clean_stack": 0.66}], "new_bonds_angstrom": {"Ga136–O267": 2.16, "Ga137–O267": 2.14, "Ga138–O267": 2.13, "O267–H268": 0.97}, "largest_move_of_a_host_atom_angstrom": {"within 5 Å": 0.26, "beyond": 0.12}, "included_correction_for_periodic_images_eV": 0.0, "near_atoms_angstrom": {"O267": [-0.2, -0.56, 0.13], "H268": [-0.02, -0.48, 1.09], "Ga138": [0.22, 1.04, -1.22], "Ga137": [1.16, -1.73, -1.03], "N122": [-1.59, 0.66, -1.7], "Ga136": [-1.89, -1.23, -1.01], "N124": [1.59, -0.09, -1.9], "O266": [1.08, 0.21, 2.43], "O151": [2.58, -0.6, 0.42], "N121": [-0.55, -2.48, -1.67], "Si191": [2.59, -0.28, 2.01], "O226": [-1.42, 0.73, 2.92], "N125": [0.76, 2.87, -1.62], "Si198": [0.08, 1.3, 3.13], "Ga140": [3.31, 0.31, -1.1], "Ga148": [-2.84, 2.06, -1.25], "Ga107": [-1.5, 0.65, -3.69], "Ga109": [1.62, -0.1, -3.78], "Ga141": [-0.57, 4.18, -1.02], "N93": [0.28, 1.19, -4.31], "Ga110": [0.76, 2.94, -3.61]}}], "hydrogen's_vibrations_in_r²SCAN": {"charge": "0", "stretches_with_only_that_bond's_atoms_moving_per_cm": [{"bond": "O267–H268", "length_angstrom": 0.974, "with_H": {"harmonic": 3587, "anharmonic_fundamental": 3370}, "with_D": {"harmonic": 2611, "anharmonic_fundamental": 2496}}]}, "higher_forms_with_the_passivant": {"charge 0": {"r²SCAN": [{"eV_higher": 0.41, "net_spin_moment_mu_B": 0, "new_bonds_angstrom": {"Ga138–O267": 1.92, "Ga148–O267": 2.1, "O267–H268": 0.97}, "broken_bonds_angstrom": {"Ga136–O153": 2.81}}]}}, "charges_tried_and_not_held_with_the_passivant": {"r²SCAN": {"−1": "an electron lay in the stack's own empty states, wholly or in part"}}, "run_times": ["r²SCAN relaxation in our DFT code, 23 runs (265 to 267 atoms): 59 to 925 s each on 16 vCPUs (AMD EPYC, AMD EPYC 9755, Intel Xeon, Intel Xeon 6975P-C).", "search of the defect's forms with the learned potential PET-MAD, 3 runs (265 to 267 atoms): 291 to 493 s each on 16 vCPUs (AMD EPYC).", "r²SCAN single point with a search for lower states in our DFT code, 7 runs (265 to 267 atoms): 198 to 377 s each on 16 vCPUs (AMD EPYC, Intel Xeon, Intel Xeon 6975P-C).", "r²SCAN rough single points on the proposed forms in our DFT code, 4 runs (265 to 267 atoms): 94 to 151 s each on 16 vCPUs (AMD EPYC, Intel Xeon).", "HSE06 relaxation in our DFT code, 3 runs (266 to 267 atoms): 371 to 862 s each on 16 vCPUs (AMD EPYC, AMD EPYC 9755).", "HSE06 single point with a search for lower states in our DFT code, 3 runs (265 to 266 atoms): 40 to 47 s each on one H200.", "HSE06 relaxation in our DFT code, 3 runs (265 atoms): 16 to 23 s each on one H200.", "HSE06 single point with a search for lower states in our DFT code (265 atoms): 44 s on one H100.", "HISS single point with a search for lower states in our DFT code, 4 runs (265 to 267 atoms): 54 to 64 s each on one H100.", "HISS single point with a search for lower states in our DFT code, 3 runs (265 to 266 atoms): 71 to 97 s each on one H200.", "TASK single point with a search for lower states in our DFT code, 7 runs (265 to 267 atoms): 142 to 520 s each on 16 vCPUs (AMD EPYC, AMD EPYC 9755, Intel Xeon 6975P-C).", "relaxations with a learned potential, and not DFT, 4 runs (267 atoms): 10 to 20 s each on one shared H100.", "HSE06 relaxation in our DFT code (267 atoms): 574 s on 32 vCPUs (AMD EPYC).", "HSE06 single point with a search for lower states in our DFT code, 3 runs (267 atoms): 816 to 1,279 s each on 32 vCPUs (AMD EPYC, Intel Xeon).", "r²SCAN displacements of hydrogen in our DFT code (267 atoms): 311 s on 16 vCPUs (AMD EPYC)."]}